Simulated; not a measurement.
{"material": "amorphous Ni₈₂La₁₂P₆", "nominal_atomic_percent": {"La": 12.0, "Ni": 82.0, "P": 6.0}, "how_its_cells_were_made": "The learned potential PET-MAD-S 1.6 cooled 6 melts of about 100 atoms (starting temperature 1700 to 2000 K) at 18 to 22 K/ps, with its pressure corrected to DFT's, to 45% of their starting temperature, and then to 300 K in a few ps. VASP, in r²SCAN at one k-point, with collinear spin from a ferromagnetic start, then relaxed each glass's atoms and volume at 0 K. So fast a quench leaves more disorder than a real glass has, and the composition may really crystallise or unmix.", "cell": "Number 1 of 6. One cell's values scatter about the glass's.", "atoms_in_the_cell": {"La": 12, "Ni": 82, "P": 6}, "structure": {"method": "A learned potential's quench, relaxed in r²SCAN by VASP.", "cubic_cell_side_angstrom": 11.036, "positions_angstrom": {"La": [[1.84, 5.72, 0.86], [10.22, 5.21, 8.46], [5.86, 2.44, 0.58], [9.03, 1.53, 6.81], [4.12, 3.87, 5.46], [0.3, 8.39, 5.54], [3.0, 0.5, 9.5], [9.76, 9.95, 1.99], [6.63, 7.41, 8.53], [8.58, 2.39, 2.87], [2.12, 10.48, 3.59], [6.17, 7.0, 5.21]], "Ni": [[7.7, 3.59, 8.82], [2.16, 2.53, 0.87], [7.39, 5.19, 1.43], [10.53, 6.78, 2.68], [6.1, 10.32, 10.14], [8.22, 7.4, 1.86], [0.01, 1.62, 4.41], [8.44, 6.29, 10.57], [1.0, 8.49, 1.54], [10.87, 4.08, 2.86], [9.36, 10.77, 9.9], [2.54, 8.99, 10.99], [0.52, 0.17, 6.29], [4.83, 9.71, 7.98], [9.94, 9.91, 7.51], [0.42, 1.24, 10.76], [4.72, 8.55, 10.61], [7.63, 0.04, 0.68], [8.66, 5.34, 3.47], [3.71, 3.93, 10.4], [6.26, 10.91, 6.34], [9.77, 10.73, 4.71], [1.58, 4.74, 6.85], [9.76, 8.31, 9.23], [4.41, 6.21, 9.93], [0.95, 7.59, 9.78], [3.74, 8.12, 1.87], [9.77, 3.75, 5.07], [3.84, 6.02, 3.23], [4.26, 10.35, 1.12], [7.46, 8.89, 3.49], [6.34, 9.2, 1.35], [1.72, 7.17, 3.32], [7.21, 3.81, 4.96], [1.88, 11.0, 1.05], [6.34, 7.08, 0.26], [3.17, 7.98, 8.98], [1.35, 3.24, 9.69], [8.7, 5.68, 5.91], [4.28, 1.36, 7.11], [3.66, 8.1, 4.31], [7.63, 1.37, 9.59], [9.26, 1.61, 0.39], [2.2, 5.42, 9.17], [9.03, 7.52, 4.48], [1.27, 9.41, 8.09], [5.48, 2.57, 3.35], [0.22, 0.49, 8.6], [8.15, 9.44, 5.81], [3.17, 3.38, 8.14], [10.26, 7.4, 0.36], [5.43, 4.69, 8.14], [7.45, 11.03, 4.23], [0.84, 2.48, 7.46], [10.87, 3.46, 0.52], [5.94, 4.83, 3.15], [1.96, 2.54, 3.31], [8.07, 8.8, 10.76], [6.35, 4.86, 10.33], [2.29, 1.72, 5.67], [4.86, 5.47, 1.12], [3.35, 8.26, 6.69], [9.01, 7.72, 7.05], [6.03, 0.4, 2.39], [3.69, 6.05, 7.5], [9.98, 2.5, 9.35], [6.42, 2.52, 7.01], [5.84, 7.23, 2.61], [2.55, 6.4, 5.43], [2.76, 10.6, 6.58], [8.6, 3.86, 10.91], [0.24, 1.61, 2.03], [7.69, 10.03, 8.25], [1.92, 4.8, 3.83], [3.71, 3.78, 2.3], [0.38, 9.78, 10.47], [5.21, 9.59, 3.5], [5.26, 2.54, 9.07], [3.73, 1.32, 2.27], [1.5, 7.02, 7.57], [4.46, 0.72, 4.71], [11.02, 5.75, 4.85]], "P": [[4.52, 9.74, 5.63], [6.46, 1.7, 5.01], [7.26, 4.59, 7.0], [9.66, 5.26, 1.3], [0.86, 3.43, 5.3], [5.99, 0.57, 8.4]]}}, "density": {"method": "The volume that VASP's r²SCAN gave after the learned potential's quench.", "known_error": "Against 31 measured amorphous metals it was 3% high on average, and its root-mean-square error in a change was 9%.", "g_per_cm3": 8.24}}